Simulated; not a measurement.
{"formula": "V4Ru5Ge", "space_group": "P4/mmm", "property": "orbital make-up of the electronic states", "method": {"name": "r²SCAN, with Löwdin's projections of the states", "program": "our DFT code", "known_error": "In our tests on 61 crystals, our DFT code and VASP agreed within 0.05 eV on a centre and 1 point on a share nine times in ten, but another choice of orbitals often changes a share by 10 to 60% of itself, and typically moves a centre by 0.1 eV, or by 0.3 for an early metal's d and 0.7 for a metal's p."}, "notes": ["Our DFT code projects the states on free atoms' orbitals, made orthogonal by Löwdin's method, and our own script averages over energy, so counts and shares are approximate.", "A shell's centre is the mean energy of the middle 80% of its filled states, over all its element's atoms, and its marks are the means around their 10% and 90% points. Its count includes its share of the bonds, so a formally empty shell has one too.", "Energies are from the Fermi level, and states are counted down to −12 eV, or −17 for V 3d, Ge 4s and Ge 4p. A shell may have gaps between its marks, so its centre is a mean and needn't be a level. Weight in a distant band can pull a mark far out, and the centre too.", "Densities of states are of both spins, and are converged to about 5%, except beside narrow peaks and in dips. Those at the Fermi level are averaged over about 0.1 eV, so beside a steep edge they take in its tail.", "The rest of the states lies in shells that aren't named, such as most elements' outer s, or in no orbital, as between the atoms. Most metals' empty p shells aren't projected on, so their neighbours' counts and shares take in part of that weight.", "The remaining notes are on the crystal's structure and ground state.", "r²SCAN can give a metal moments that are too large, or that the real one lacks, and can choose the wrong order."], "caution": "The crystal's structure or ground state is in some doubt; see the notes after the results.", "structure": {"cell": {"a": 2.998, "c": 14.968}, "sites": [["V", "2g", 0, 0, 0.0997], ["V", "2g", 0, 0, 0.2995], ["Ru", "1c", 0.5, 0.5, 0], ["Ru", "2h", 0.5, 0.5, 0.1981], ["Ru", "2h", 0.5, 0.5, 0.4017], ["Ge", "1b", 0, 0, 0.5]], "relaxed_in": "r²SCAN", "starting_structure": "a calculated one from the Alexandria database"}, "values": {"filled_shells": {"V 3d": {"electrons_per_atom": 3.8, "centre_eV": -2.71, "lower_mark_eV": -5.0, "upper_mark_eV": -0.3}, "Ru 4d": {"electrons_per_atom": 7.4, "centre_eV": -3.49, "lower_mark_eV": -5.4, "upper_mark_eV": -1.6}, "Ge 4s": {"electrons_per_atom": 1.3, "centre_eV": -10.47, "lower_mark_eV": -12.4, "upper_mark_eV": -4.8}, "Ge 4p": {"electrons_per_atom": 2.7, "centre_eV": -5.21, "lower_mark_eV": -8.3, "upper_mark_eV": -2.0}}, "states_at_the_fermi_level_per_eV_per_atom": 0.87, "mean_states_per_eV_per_atom_in_ranges_from_the_fermi_level": {"−1.5 to 0 eV": 0.51, "−0.3 to 0 eV": 0.8, "0 to 0.3 eV": 0.96, "0 to 1.5 eV": 1.63}, "shares_at_the_fermi_level_percent": {"V 3d": 66, "Ru 4d": 29, "Ge 4s": 1, "Ge 4p": 1, "the rest": 3}, "states_at_the_fermi_level_per_eV_per_atom_of_its_element": {"V 3d": 1.44, "Ru 4d": 0.5, "Ge 4s": 0.083, "Ge 4p": 0.078}}, "ground_state": {"method": "r²SCAN", "program": "our DFT code", "energy_above_hull_meV_per_atom": 59, "magnetic_order": "ferromagnetic", "kind_of_order_is_decided_in_this_method": false}, "notes_on_the_results": {"notes": ["Within 1.5 eV of the Fermi level the density of states, per eV and atom and averaged over about 0.1 eV, is highest (2.25) at +0.80 eV. Within 1.5 eV of the Fermi level it is lowest (0.29) at −0.90 eV.", "The remaining notes are on the crystal's structure and ground state.", "The magnetic order is undecided, since the lowest states are too close to rank with confidence."]}, "run_times": {"this_property": ["Our DFT code, r²SCAN single point with density of states (10 atoms, 432 k-points, 2,420-point k-mesh for the density of states, spin-polarised): 49 s on 16 vCPUs (AMD EPYC)."]}}